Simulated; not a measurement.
{"formula": "TiMn2GaC2", "space_group": "P6_3/mmc", "property": "electric field gradients and quadrupole couplings", "method": {"name": "r²SCAN", "program": "dft", "known_error": "In our tests on 74 crystals, none a known magnet or with a U, 83 quadrupole couplings lay typically 10% from the measured ones, but small ones can be far off, and in four salts with nearly degenerate d orbitals Fe's Mössbauer splittings were mostly 1.6 to 3 times too large."}, "notes": ["The gradients are for atoms at rest. Vzz is the tensor's principal value of largest size. A coupling is the size of eQVzz/h, for the isotope's tabulated quadrupole moment Q (Stone, IAEA, INDC(NDS)-0833, 2021).", "The gradients are those of the magnetic state, whose order, uneven filling of the orbitals or slight distortion can give a site a gradient or an asymmetry that the structure's symmetry forbids. Where it makes a site's atoms differ, the largest is given. An NQR line leaves out the hyperfine field of that order, which would split it.", "The remaining notes are on the crystal's structure and ground state.", "r²SCAN can give a metal moments that are too large, or that the real one lacks, and can choose the wrong order."], "caution": "Some of these results are doubtful; see the notes after them.", "structure": {"cell": {"a": 2.962, "c": 17.343}, "sites": [["Ti", "2a", 0, 0, 0], ["Mn", "4f", "1/3", "2/3", 0.1317], ["Ga", "2b", 0, 0, 0.25], ["C", "4f", "1/3", "2/3", 0.5761]], "relaxed_in": "r²SCAN", "starting_structure": "a calculated one, made by putting other elements into a structure from the Materials Project or the Crystallography Open Database and relaxing it with the learned potential PET-OMat"}, "values": {"sites": {"Ti": {"Vzz_1e21_V_per_m2": 1.16, "asymmetry": 0.0, "isotope": "49Ti", "quadrupole_coupling_size_MHz": 6.9, "highest_NQR_line_MHz": 1.48}, "Mn": {"Vzz_1e21_V_per_m2": -1.31, "asymmetry": 0.0, "isotope": "55Mn", "quadrupole_coupling_size_MHz": 10.5, "highest_NQR_line_MHz": 3.14}, "Ga": {"Vzz_1e21_V_per_m2": -10.2, "asymmetry": 0.0, "Vzz_axis": "along c", "isotope": "69Ga", "quadrupole_coupling_size_MHz": 42.1, "highest_NQR_line_MHz": 21.0}, "C": {"Vzz_1e21_V_per_m2": 0.02}}}, "ground_state": {"method": "r²SCAN", "program": "dft", "energy_above_hull_meV_per_atom": 0, "magnetic_order": "antiferromagnetic"}, "notes_on_the_results": {"notes": ["By Löwdin's projections, Ga's p orbital along the axis of Vzz holds 1.00 electrons, and the two across it 0.70 each on average. These counts move charge from anions to cations, so they compare only between sites with like neighbours, and to about 0.03 electron. In our tests such counts followed large changes of a gradient, but not always those of about 10%.", "At Ti, Mn and C, a coarser mesh of k-points may change the gradient by up to a quarter, or by 0.04 × 10²¹ V/m² where it is small.", "At C the asymmetry comes out as 0.00. Only Vzz is given as a value, and it shows only that the gradient is near zero, since in a metal so small a one may be mostly the k-mesh's noise."]}, "run_times": {"this_property": ["r²SCAN single point with electric field gradients, 2 runs (12 atoms, spin-polarised): 24 s (867 k-points) and 38 s (1,764 k-points) on 16 vCPUs (AMD EPYC).", "r²SCAN single point (12 atoms, 867 k-points, spin-polarised): 26 s on 16 vCPUs (AMD EPYC).", "Together these used 23 vCPU-minutes."]}}